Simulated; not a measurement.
{"formula": "Ca2SbBr", "space_group": "C2/c", "property": "spin–orbit splittings at the band edges", "method": {"name": "r²SCAN with spin–orbit coupling", "program": "dft", "known_error": "In our tests on 11 semiconductors with no atom heavier than tellurium, r²SCAN's split-off energies were typically 5% under the measured ones (in Carrier and Wei, arXiv:cond-mat/0403409), while its gaps are usually too narrow, and its spin splittings have had only one test against measurement (Sakano et al., arXiv:1205.3005)."}, "notes": ["The bands, and so the gap, were made self-consistent with spin–orbit coupling, with no atom moved.", "The crystal has an inversion, which with time reversal keeps every level twofold, so no band's spins are split.", "Coordinates of k are in the reciprocal axes of the conventional cell.", "The remaining notes are on the crystal's structure and ground state.", "The gap in r²SCAN+rVV10 is typically 20 to 30% too narrow, by our tests."], "caution": "Some of these results are doubtful; see the notes after them.", "values": {"r²SCAN_gap_without_the_coupling_eV": 1.32, "r²SCAN_gap_with_the_coupling_eV": 1.25, "valence_top_at": "Γ", "conduction_bottom_at": "zone-boundary point k = (0, 1, 0.5)", "valence_spin_splitting_meV": 0, "valence_spin_splitting_coefficient_α_eV_Å": 0, "conduction_spin_splitting_meV": 0, "conduction_spin_splitting_coefficient_α_eV_Å": 0}, "structure": {"cell": {"a": 8.818, "b": 17.66, "c": 7.719, "beta": 124.3}, "sites": [["Ca", "8f", 0.2402, 0.0618, 0.2291], ["Ca", "8f", 0.2423, 0.1872, 0.7703], ["Sb", "4e", 0, 0.6824, 0.25], ["Sb", "4e", 0, 0.9425, 0.25], ["Br", "4e", 0, 0.1949, 0.25], ["Br", "4e", 0, 0.4304, 0.25]], "relaxed_in": "r²SCAN+rVV10", "starting_structure": "a calculated one from the Alexandria database"}, "ground_state": {"method": "r²SCAN+rVV10", "program": "dft", "energy_above_hull_meV_per_atom": 30, "magnetic_order": "none"}, "notes_on_the_results": {"notes": ["Without the coupling, the valence edge at Γ has three levels within 443 meV. With it, the second pair of levels there lies 347 meV lower than the first, and the third 628 meV lower. The closest fit to one threefold level has a split-off energy of 345 meV. That doesn't count as a value, since levels so far apart may be unrelated, and fit by chance.", "Without the coupling, the conduction edge isn't a threefold level that lies clear of the other bands, so it gets no split-off energy."]}, "run_times": {"this_property": ["r²SCAN single point (16 atoms, 3×3×3 k-mesh): 6 s on 4 vCPUs (AMD EPYC).", "r²SCAN single point (16 atoms, 90 k-points): 7 s on 16 vCPUs (AMD EPYC).", "r²SCAN single point with band energies, 2 runs (16 atoms, 3×3×3 k-mesh): 13 s (bands at 20 k-points) and 15 s (bands at 68 k-points) on 16 vCPUs.", "r²SCAN+SOC single point with band energies (16 atoms, 3×3×3 k-mesh, with a search for the band edges over many further k-points): 36 s on 16 vCPUs (Intel Xeon).", "Together these used 19 vCPU-minutes."]}}